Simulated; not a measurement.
{"formula": "Ag3SnCl8", "space_group": "C222", "property": "lattice thermal conductivity", "of": {"temperature_K": 300}, "method": {"name": "the phonons' Boltzmann equation with three-phonon, four-phonon and isotope scattering but none by electrons or spins, and wave-like tunnelling between branches, on forces from r²SCAN+rVV10", "program": "The DFT code, phono3py 4.13 and FourPhonon 1.3, with our own scripts for the force constants", "known_error": "In our tests near 300 K, some in PBEsol, crystals that were too anharmonic for this method or had imaginary modes came out at 0.3 to 4 times the measured value."}, "notes": ["The crystal is taken as perfectly ordered, and any mixing of its elements on one kind of site, as in a solid solution, would usually lower the conductivity, and greatly if their masses differ widely.", "The forces are those of the ferromagnetic state that was calculated, at 0 K. Heat that the spins carry is left out, and so is their scattering of phonons. That scattering would lower the lattice's part, above all where the spins are disordered. In r²SCAN+rVV10 the crystal has no gap, or one of under 0.1 eV. Heat that electrons carry, which is most of a good metal's, is left out, and so is their scattering of phonons. In our test, InAs, InSb and black phosphorus, whose calculated gaps are under 0.1 eV, came within 13% of their measured conductivities. Cu, TiC and θ-TaN came within 15% of the lattice's part in published calculations that have that scattering, but W was 4 times as high. Al was about 2 to 3.5 times as high as published even without it. TiN, HfN, TaC and NbC, which were checked for their high values, were 4 to 9 times as high as published lattice parts.", "An element's sites are numbered in the order in which the structure lists them.", "The supercells' electrons are smeared by 0.2 eV, which weakens any anomaly that comes from the Fermi surface.", "Wavevectors q are in the reciprocal axes of the conventional cell.", "The values leave out spin–orbit coupling.", "The remaining notes are on the crystal's structure and ground state.", "Without a U, r²SCAN+rVV10 can turn an insulating oxide or halide with moments into a metal.", "r²SCAN+rVV10 can give a metal moments that are too large, or that the real one lacks, and can choose the wrong order."], "caution": "Some of these results are doubtful; see the notes after them.", "structure": {"cell": {"a": 7.055, "b": 11.012, "c": 7.614}, "sites": [["Ag", "2a", 0, 0, 0], ["Ag", "4k", 0.25, 0.25, 0.7632], ["Sn", "2d", 0, 0, 0.5], ["Cl", "4g", 0, 0.2352, 0], ["Cl", "4h", 0, 0.2259, 0.5], ["Cl", "8l", 0.25, -0.0026, 0.7218]], "relaxed_in": "r²SCAN+rVV10", "starting_structure": "a calculated one from the Alexandria database"}, "values": {"conductivity_W_per_m_K": null}, "ground_state": {"method": "r²SCAN+rVV10", "program": "dft", "energy_above_hull_meV_per_atom": 13, "magnetic_order": "ferromagnetic"}, "notes_on_the_results": {"notes": ["The conductivity isn't settled, since at 300 K the calculated widths of its phonons are on average 9.6% of their frequencies, and we trust this perturbation theory only up to 8%. The fitted force constants give no imaginary phonon.", "The solution itself came to 0.55 W/(m K), as a mean over directions. That and the figures below may be far off, and count as no values. In our tests, crystals that were too anharmonic mostly came out at 0.4 to 0.9 times their measured conductivities, but CuI at 4 times. The force constants were fitted to the forces in 116 randomly displaced supercells, without the long-range forces of Born charges, which need a gap.", "By direction, the solution came to 0.61 W/(m K) along a, 0.43 along b and 0.62 along c.", "The heat capacity is 1.60 MJ/(m³ K). In displacements as large as classical thermal motion's, the cubic forces are 24% of the harmonic ones. The strongest bonds set that figure, which says little of a loosely held atom. Over all the modes, most of which carry little heat, the phonons' widths are on average 9.6% of their frequencies. Four-phonon collisions make 18% of the scattering of those that carry the heat.", "Half of the heat is carried by phonons below 23 cm⁻¹, and nine tenths below 89, in a spectrum that reaches 313 and whose widest gap runs from 253 to 273. Half is carried by free paths of over 6.0 nm, in modes that hold 1.1% of the heat capacity. Half is carried by phonons that are faster than 1.2 km/s, and half by those that live longer than 5.0 ps. These medians follow whichever modes still carry the heat, so more scattering can raise them.", "By frequency, in steps of 20 cm⁻¹ from zero, the shares of the heat are 39, 34, 9, 6, 5, 2, 1 and 1%, with 4% above 160. By branch, counted from the lowest at each wavevector, the first 6 carry 23, 28, 20, 4, 3 and 3%, and the other 30 together 20%.", "These are the 8 modes with the largest shares of the heat on this mesh of 810 wavevectors, each with its number of equivalent wavevectors, its frequency, speed and lifetime, and their joint share: branch 3 at q = (0, 1/5, 0), ×2, 15 cm⁻¹, 2.3 km/s, 26 ps, 3.2%; branch 1 at q = (0, 1/5, 0), ×2, 7 cm⁻¹, 1.3 km/s, 68 ps, 2.5%; branch 2 at q = (1/9, 1/5, 1/9), ×8, 15 cm⁻¹, 1.6 km/s, 17 ps, 2.5%; branch 3 at q = (1/9, 0, 0), ×2, 16 cm⁻¹, 3.0 km/s, 15 ps, 2.4%; branch 3 at q = (1/9, 1/5, 0), ×4, 21 cm⁻¹, 2.5 km/s, 11 ps, 2.4%; branch 3 at q = (0, 1/5, 1/9), ×4, 21 cm⁻¹, 2.7 km/s, 9.4 ps, 2.3%; branch 2 at q = (1/9, 0, 1/9), ×4, 13 cm⁻¹, 1.7 km/s, 26 ps, 2.3%; branch 3 at q = (0, 0, 1/9), ×2, 17 cm⁻¹, 3.3 km/s, 12 ps, 2.1%. The modes nearest Γ also stand for the longer waves that the mesh misses, so their shares, and those of the lowest frequencies, depend on the mesh. The four-phonon rates are sampled at random, so the lifetime and share of a mode that is scattered mostly that way can be far off.", "It would be 15% higher without four-phonon scattering, the same with one isotope of each element, and 1% lower by relaxation times, which treat every collision as resisting the flow. Tunnelling between modes gives 39% of it, or 0.21 W/(m K), which is left out of the shares of the heat above. Our own correction for the longest sound waves, which phono3py's mesh samples poorly, gives 8% of the conductivity. In grains of 100 nm, whose walls scatter every phonon, it is 0.51 W/(m K), or 93% as much. That includes 0.21 W/(m K) of tunnelling, which was calculated again with the walls' scattering added to the modes' widths. Of the heat in those grains, tunnelling aside, half is carried below 25 cm⁻¹ and nine tenths below 95, and the lowest three branches carry 66%. With tunnelling, the conductivity within such a grain is 0.56 W/(m K) along a, 0.38 along b and 0.58 along c. Tunnelling isn't calculated again for the mean values without four-phonon scattering and with one isotope of each element, but is held at 0.21 W/(m K).", "By the fitted force constants, the lowest optical mode at Γ is 34 cm⁻¹, with 85% of its kinetic energy on Ag (46% on Ag2 and 39% on Ag1) and 14% on Cl; and the lowest mode of the waves that double the cell, at q = (0, 0, 1/2), is 9 cm⁻¹, with 58% of its kinetic energy on Ag (47% on Ag1 and 11% on Ag2) and 35% on Cl (21% on Cl3 and 11% on Cl1). Under 40 cm⁻¹ the fit can be off by tens of cm⁻¹, and can hide a weak instability. A mode can be low because its atoms are heavy, so these shares needn't show which atom is held most loosely.", "At 300 K its phonons are strongly damped. Heat then also shifts their frequencies, which is left out, and can change the value by a third or more.", "In its harmonic spectrum, by frozen waves, a mode at Γ or on the zone's boundary is too soft, beside the calculation's noise, to be sure of its frequency or that it's real.", "The remaining notes are on the crystal's structure and ground state.", "The ground state's Fermi level lies about 0.6 eV below a gap of about 1.2 eV, with 1 hole between them for every 12 atoms."]}, "run_times": {"this_property": ["Drawing of randomly displaced supercells: 1 s on 4 vCPUs (AMD EPYC).", "r²SCAN+rVV10 single point, 122 runs (spin-polarised): from 28 s (48 atoms, 16 k-points) to 7.9 min (48 atoms, 18 k-points) on 16 vCPUs, summing to 4.9 h.", "phono3py and FourPhonon, phonon Boltzmann transport with three-phonon scattering and randomly sampled four-phonon processes, after a fit of force constants to given forces (12 atoms, 810 three-phonon q-points): 5.7 min on 16 vCPUs (AMD EPYC).", "Together these used 80 vCPU-hours."]}}